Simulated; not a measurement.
{"film": "CoAl", "face": "CoAl(110)", "precursor": "Co2(CO)8", "co_reactants": ["Al(CH3)3", "H2"], "about": "A calculated cycle of thermal atomic layer deposition (ALD), in growth on one face of the film itself, so it says nothing of nucleation on another material. Its values are calculated, and use a measurement only where they say so. The precursor and the process may never have been tried, and volatility wasn't calculated. * marks an adsorbed species, (g) a gas and (s) a solid. Formulas show which atoms are joined, and no multiple bonds.", "caveat": "In rev-vdW-DF2's tests of this slab with Cl, CO and an adatom, a finer k-mesh than the energies' moved an energy of adsorption by up to 0.02 eV (0.8%), a wider cell (where the site was the same) by 0.006 eV (0.3%), and more held layers by 0.04 eV (1.9%), where the percentages are of those energies' mean size. The clean slab has no moment in rev-vdW-DF2, but r²SCAN+rVV10 has a magnetic state that is 41 meV an atom lower, which isn't used.", "series": ["Thermal ALD on CoAl(110) with Al(CH3)3 and then H2, in which the metal's precursor changes", "Thermal ALD on CoAl(110) from Co2(CO)8, in which the co-reactant changes", "Thermal ALD from Co2(CO)8 and Al(CH3)3 and then H2, in which the film or its face changes"], "conditions": "Co2(CO)8 at 10 Pa for 2 s, then Al(CH3)3 at 100 Pa for 10 s, then H2 at 100 Pa for 10 s, each followed by 5 s in vacuum. Single Co(CO)4 units are in equilibrium with larger molecules, which are taken to land as such units with no barrier. Single Al(CH3)3 units are in equilibrium with larger molecules, which are taken to land as such units with no barrier.", "method": {"slab": "The slab was cut from the crystal at rev-vdW-DF2's lattice (a = 2.839 Å), and is 6.2 Å thick, with its lowest 50% of atoms held and Al and Co outermost. It's the face that NiAl and RhAl have lowest in rev-vdW-DF2, and its surface energy is 5% above that of CoAl's own lowest, (210), at the middle of the film's range of chemical potentials.", "dft": "Plane-wave PAW DFT in our DFT code. Each adsorbed fragment and each step was calculated alone on a slab about 11 to 14 Å wide. Learned potentials proposed poses and paths, and rev-vdW-DF2 gave the structures and the adsorbates' harmonic vibrations. r²SCAN+rVV10, optB88-vdW and RPBE are single points on those. optB88-vdW is close kin to rev-vdW-DF2, so their agreement shows little. RPBE has no dispersion, and can leave a molecule unbound on those structures, which acts as a false barrier to its landing, so its kinetics means little for bulky precursors. r²SCAN+rVV10 would make this slab a magnet, so for states with a moment it ran without spin, and rev-vdW-DF2's change with spin was added. ", "network": "The steps were listed by rule: the loss of each ligand, the scissions of small fragments, chosen transfers of H and of ligands, and the ways to volatile products. A step outside that list may be faster. A metal complex or silane that any of our cycles doses is taken only in the pose in which it lands, even where a step makes it on the face. Some have a form that is lower by 0.2 to about 2 eV, so such a step can be far too slow. No step here joins C* to C2*, which can matter. The co-reactant by itself runs on all this cycle's steps, which depend on the precursor's ligands, so its own deposit, and whether growth counts as self-limited, can differ greatly between cycles on one face.", "rates": "Harmonic transition-state theory, on the adsorbates' own modes less a saddle's lowest, with those under 50 cm⁻¹ raised to that, and ideal gases with their full entropy. There's no tunnelling, and equivalent paths count once. Diffusion and a molecule's landing in its adsorbed state are assumed to have no barrier. An atom joins or leaves a solid, with no barrier, as a bare adatom. On a flat face a lone one usually lies well above the solid, so the last ligand may leave more easily at a real step or island. A metal atom can also do so with one of the face's O, as at a kink, and in a further run with one halogen. Either can give etching, which may or may not be real. Where DFT's layers of a compound film's own elements, or of Al or Zn, gather into islands, atoms also pass straight between those and the solids, which can speed etching as well as growth, though a step's values are a lone adatom's. Other atoms first have to leave theirs.", "simulation": "Our own mean-field rate equations, with 15 sites a nm² and nothing fitted to measurements, ran from the clean face for up to 100 cycles. Residues can go on building up for thousands, so even a growth that isn't marked as still changing may later fall, or stop. By-products never return, one with a metal, Si or B but no C or H leaves no faster than its vapour pressure in that functional allows (where it isn't also a reactant, and the calculated solids and 100 Pa of O2 can make it up; RPBE's is often many powers of ten above the others', and can give false etching), and the face keeps its structure. In a cycle, residues stay on top and block the face, and a solid that their chemical potentials favour is only noted. The precursor was also run by itself, on the steps that all its cycles on this face share, and once more with its metal's carbides, nitrides, oxides and phosphides free to grow and one atomic layer of the film within reach. Any carbon of its own can also become graphite, with no barrier, in a third such run, and in no other. In those three its own O, and its N except on a nitride, are crowded as its other fragments are. No other solid has a surface of its own, so the model can miss the growth of an oxide that ends a real window. The cycles ended sooner only where they repeated exactly, or were very slow to integrate. Any others are marked as still changing if their deposit varied by over 5% plus 0.005 atoms a nm² in the last 30, unless they swing. A swing's mean can depend on the time steps. The metal and each calculated compound of the film's two elements can grow, with no barrier to nucleation or to mixing, though a bare metal atom reaches a compound only through its pure solid, and one atomic layer of the earlier film can react in each cycle, or in the whole of a reactant's run by itself. Many windows rest on that depth. Bare foreign adatoms that are under 1e-20 a site name no solid, unless the face also holds islands of them, or bare carbon chains.", "crowding": "A fragment's binding weakens as in DFT's layers of it, or of one with the same two or more atoms other than H, and steeply beyond the densest, which a small cell can make too sharp for a large ligand. Any other, and NH3, is raised by the layer's spreading pressure times its van der Waals footprint, and if it's volatile by at most its binding. Any attraction in DFT's layers is left out, unless single atoms gather into islands. A gas with a calculated vapour pressure counts as volatile above 1e-4 Pa, a sharp switch that can itself start or stop the growth. Only this cycle's own layers lend their curves, so another cycle on this face may crowd the same fragment differently. A molecule that may lie on top of the layer takes almost no room, so one that evaporates slowly can pile up past a layer. A metal complex's saddle is raised as its reactants are, and any other by the mean of its two sides. There are no hydrogen bonds between unlike species, so NH3 and H2O are hindered too much. In 5678 of our rev-vdW-DF2 calculations of a fragment or a saddle in a layer of another, made after this rule was chosen, the mean rise was 0.52 eV, and 0.80 eV by this rule, whose mean error was 0.50 eV (77% of the rises' mean size). 40% of those layers were of O, CO, Cl or F, and 75% on pure metals. A full layer can jam, since a step's products need their whole size in it, which can give a false lack of growth. Growth can be very sensitive to those sizes: making one residue 7% smaller cut one cycle's a hundredfold, and giving fragments that differ only in H their own sizes, in place of one, moved some onsets by over 200 K, in several functionals alike. The model also assumes that H crowds only H, that bare metal atoms crowd only each other, that a co-reactant's own O, N, halogen, Si, B, Al or Zn species crowd only each other (but for O beside a halide or oxide precursor), and that all the rest crowd each other. In DFT's layers those groups do crowd each other. The assumption stands in for a real layer's defects and for reactions on top of it, so the groups' amounts can add up to more than a real face holds. One further run has a single group."}, "checks_against_measurements": ["This model missed our pass mark against published processes (70% of each outcome right, and temperatures within 50 K, better than guessing their median and 75% in order). So did an earlier version, whose cases guided its changes. It ran at its own doses, on flat faces, and is fitted to no case, but wasn't built blind to any. Growth counted, self-limited or not, at any temperature that the paper tried, unless one foreign solid stayed favoured. The figures are rev-vdW-DF2's. Its new cases are too few for a pass. Of 6 processes that grew the metal, it grew it in 3, but all of those are just old cases with one more dose. In 6 that grew an oxide or a nitride, it grew no metal, but nothing else either. For 7 precursors, its temperatures of decomposition were a mean 219 K from the published ones (42% of the absolute temperature; +162 K with its sign), or 120 K (23%; +40 K) if their carbon can become graphite, against 85 K for guessing their median. Many of the published ones are only upper bounds, and one is disputed. On the old cases, which are no test of the changes, it grew the metal in 19 of the 24 that did (RPBE in 4, and rev-vdW-DF2 in 2 if every adsorbate crowds every other), and wrongly in 3 of the 11 that didn't. It was off by 78 K (16%; +58 K) in 18 lowest reported temperatures of growth, against 47 K for guessing, and by 267 K (50%; +255 K) in 8 of decomposition, or 126 K (24%; +37 K) with graphite, against 86 K. Temperatures outside 50 to 650 °C count as those ends, and without graphite 9 of the 15 precursors didn't decompose below 650 °C. Most of the processes that grew the metal burn the ligands of Ru, Rh or Ir, and none confirms the model's growth from a chloride, or of a silicide or an aluminide.", "Against the tabulated enthalpies of 26 whole reactions of 12 precursors (halides, carbonyls and RuO₄), for each molecule of precursor, the mean absolute error was 1.57 eV (47% of the mean size) in rev-vdW-DF2, 1.59 (47%) in r²SCAN+rVV10, 1.94 (57%) in optB88-vdW and 1.76 (52%) in RPBE. Every one was too far uphill in every method, so the methods' spread doesn't show this error. VASP repeated three of them in all but RPBE, and was a further 0.05 to 0.36 eV uphill (2% to 13% of the error). In rev-vdW-DF2, 93 differences between them of over 0.3 eV (5.1 on average) were 15% off, and 95% had the right sign. So rev-vdW-DF2 missed our pass mark (0.5 eV and 15%). For 3 that burn two precursors' ligands, the mean absolute error was 5.53 eV (8.9% of the mean size) in rev-vdW-DF2, 4.46 (7.1%) in r²SCAN+rVV10, 5.67 (9.1%) in optB88-vdW and 4.88 (7.8%) in RPBE. So rev-vdW-DF2 missed our pass mark (the same).", "Against 15 barriers of small molecules on Ru, Rh, Ir and NiAl, derived from measurements (three are those of functionals that match molecular beams, one of them RPBE), the mean absolute error was 0.41 eV (46% of the mean size) in rev-vdW-DF2, 0.50 (55%) in r²SCAN+rVV10, 0.35 (39%) in optB88-vdW and 0.16 (18%) in RPBE. On average rev-vdW-DF2 put the 7 from the gas 0.56 eV (77%) too low, the 5 splittings on the surface 0.29 eV (31%) too low and the 3 recombinations 0.28 eV (22%) too high. In rev-vdW-DF2, 29 differences between them of over 0.2 eV (0.87 on average) were 58% off, and 86% had the right sign. So rev-vdW-DF2 missed our pass mark (0.2 eV and 25%, with differences under 50% off and 85% right in sign). RPBE met it. Trends between faces are barely tested. No measured case had a halogen, a precursor or a large ligand, or was on Mo or a silicide.", "Against 9 binding energies of H, O and small molecules on Ru, Rh and Ir, derived from measurements, the mean absolute error was 0.33 eV (29% of the mean size) in rev-vdW-DF2, 0.49 (43%) in r²SCAN+rVV10, 0.33 (29%) in optB88-vdW and 0.29 (25%) in RPBE. In rev-vdW-DF2, all of them were too strong. RPBE's error is mostly that of NH₃ and two alkanes, which it binds too weakly or not at all. In rev-vdW-DF2, 7 differences between them of over 0.2 eV (0.61 on average) were 25% off, and 100% had the right sign. So rev-vdW-DF2 missed our pass mark (0.2 eV and 25%, with differences under 50% off and 85% right in sign). Trends between faces are barely tested. No measured case had a halogen, a precursor or a large ligand, or was on Mo or a compound."], "this_network": {"fragments": 46, "steps": {"with a saddle": 63, "with no saddle on their lowest proposed path": 5, "with an estimated top": 1}, "layers": 13}, "how_steps_are_given": "Each functional's list is the reaction energy and the barrier (electronic, in eV), and log10 of the rate constant per second at 200, 300 and 400 °C. All are for the bare face, and count from reactants that lie apart, so crowding changes them. A rate is the constant times each reactant's coverage, and a landing's is for one site at its dose's pressure. The bonds and the prefactor are rev-vdW-DF2's, and the prefactor goes with the electronic barrier at 300 °C. The lists of fastest steps rank only scissions, chosen transfers and desorption, and not additions or most other reverse steps, which may be faster.", "cycle": {"simulation": "rev-vdW-DF2's at 50 °C", "outcome": "unlimited growth, off the film's composition, with solid C favoured", "its last cycle's balance for each Co atom, to two figures, without traces but with side reactions, which an endless supply of gas can make huge": "0.5 Co2(CO)8(g) → Co(s) + 4 CO(g)", "doubt": "For its gases to leave at 50 °C, the model's crowding has to weaken their binding: CO's by at least 1.1 eV. On a real face they may stay, or react in another way.", "route": "One closed route along that cycle's net flows, for one unit of Co. Others run beside it, so its net reaction needn't be the balance. On balance this route takes up no Al(CH3)3 and H2.", "net": {"reaction": "1/2 Co2(CO)8(g) → Co(s) + 4 CO(g)", "electronic energy, and free energy at 200, 300 and 400 °C with each gas at 1 bar, in eV": {"rev-vdW-DF2": [3.22, 0.56, 0.05, -0.44], "r²SCAN+rVV10": [3.19, 0.53, 0.03, -0.47], "optB88-vdW": [3.13, 0.47, -0.04, -0.53], "RPBE": [2.66, 0.0, -0.51, -1.01]}, "agreement": "The functionals disagree on the sign at 300 °C, where they differ by up to 0.56 eV, or 356% of its mean size.", "by_other_methods": {"about": "Enthalpy at 298 K, partly from measurement. The gases and the solid's free atoms are in each method, in Gaussians, with rev-vdW-DF2's vibrations. The atoms condense by their elements' measured enthalpies of sublimation (CRC Handbook, 2000), and a compound forms from its elements in rev-vdW-DF2. It has no spin–orbit coupling, whose lowering of a heavy atom would put deposition further downhill. No rate or simulation uses it. Against the tabulated enthalpies of 12 reductions of gaseous halides and oxides by H₂, the mean absolute error was 0.46 eV (20% of the mean size) in ωB97M-V, 0.55 (23%) in ωB97M(2) and 0.35 (15%) in CCSD(T). So ωB97M-V missed our pass mark (0.5 eV and 15%). On the 26 reactions by which the slabs' methods were checked, the mean absolute error was 0.72 eV (21% of the mean size) in ωB97M-V, 0.85 (25%) in ωB97M(2) and 0.32 (9.4%) in CCSD(T). On the 3 that burn ligands, the mean absolute error was 1.68 eV (2.7% of the mean size) in ωB97M-V, 1.68 (2.7%) in ωB97M(2) and 0.32 (2.1%) in CCSD(T) (on the 1 that gave a value). No scored case had Rh or Ir. The double hybrid ωB97M(2) can break down on Ni and Co complexes: it gives 4.0 eV for Ni(CO)4 → Ni + 4 CO, over twice CCSD(T)'s 1.9. No scored case had Co.", "enthalpy_at_25_°C_eV": {"ωB97M-V": 0.33, "ωB97M(2)": 4.22}}}, "doses": [{"dose": "Co2(CO)8", "sum": "1/2 Co2(CO)8(g) → Co(s) + 4 CO(g)", "steps": [{"step": "Co2(CO)8(g) → 2 Co(CO)4*", "times": "1/2", "rev-vdW-DF2": [-6.09, 0.0, 3.6, 2.5, 0.4], "r²SCAN+rVV10": [-6.67, 0.0, 2.9, 0.5, -1.3], "optB88-vdW": [-5.91, 0.0, 3.5, 2.0, -0.1], "RPBE": [-3.89, 0.0, -2.9, -4.4, -5.5]}, {"step": "Co(CO)4* → Co(CO)3* + CO*, with no saddle by assumption", "note": "Many starts of Co(CO)4* fell apart as they relaxed on the learned potential PET-MAD, so the simulation lets it split and rejoin with no saddle, beside any path that has one. DFT didn't test that.", "reaction_energy_eV": {"rev-vdW-DF2": -0.88, "r²SCAN+rVV10": -0.96, "optB88-vdW": -0.86, "RPBE": -0.92}}, {"step": "Co(CO)3* → Co(CO)2* + CO*", "rev-vdW-DF2": [-0.7, 0.38, 9.4, 10.1, 10.5], "r²SCAN+rVV10": [9.5, 10.1, 10.6], "optB88-vdW": [-0.62, 9.5, 10.2, 10.6], "RPBE": [-0.7, 0.24, 10.9, 11.3, 11.6], "bonds_at_the_saddle": "Co–O 2.69 Å", "log10_prefactor": 13.4}, {"step": "Co(CO)2* → Co(CO)* + CO*", "rev-vdW-DF2": [0.15, 0.57, 7.1, 8.1, 8.9], "r²SCAN+rVV10": [0.49, 7.9, 8.8, 9.4], "optB88-vdW": [0.09, 0.56, 7.2, 8.2, 8.9], "RPBE": [-0.08, 0.57, 7.0, 8.1, 8.8], "bonds_at_the_saddle": "Co–C 2.86 Å", "log10_prefactor": 13.1}, {"step": "Co(CO)* → Co* + CO*", "rev-vdW-DF2": [-0.53, 0.06, 11.8, 11.9, 12.0], "r²SCAN+rVV10": [-0.5, 0.07, 11.7, 11.8, 11.9], "optB88-vdW": [-0.53, 0.06, 11.8, 11.9, 12.0], "RPBE": [-0.6, 0.1, 11.4, 11.6, 11.7], "bonds_at_the_saddle": "Co–C 2.19 Å", "log10_prefactor": 12.5}, {"step": "CO* → CO(g)", "times": "4", "rev-vdW-DF2": [2.3, 2.3, -7.9, -3.8, -0.9], "r²SCAN+rVV10": [2.53, 2.53, -10.3, -5.8, -2.6], "optB88-vdW": [2.23, 2.23, -7.1, -3.2, -0.4], "RPBE": [1.9, 1.9, -3.6, -0.3, 2.1], "log10_prefactor": 16.4}, {"step": "Co* → Co(s)", "note": "r²SCAN+rVV10's energy is left out, since the adatom's borrowed change with spin wouldn't cancel against the solid's own. That functional's simulation still uses it.", "reaction_energy_eV": {"rev-vdW-DF2": -0.96, "optB88-vdW": -0.91, "RPBE": -0.7}}]}]}, "competing_reactions": {"fastest_steps_of_each_reactant_and_ligand": {"Co(CO)4*": [{"step": "Co(CO)4* → Co(CO)3* + CO*, with no saddle by assumption", "values": "as above"}, {"step": "Co(CO)4* → Co(CO)3* + CO*", "note": "Its lowest proposed path had no saddle. Any further barrier is the height of a pose on that path over the lowest one.", "rev-vdW-DF2": [-0.88, 0.1, 11.3, 11.5, 11.6], "r²SCAN+rVV10": [-0.96, 0.08, 11.5, 11.7, 11.8], "optB88-vdW": [-0.86, 0.06, 11.7, 11.9, 12.0], "RPBE": [-0.92, 0.09, 11.4, 11.6, 11.7], "log10_prefactor": 12.4}, {"step": "Co(CO)4* → Co(CO)4(g)", "rev-vdW-DF2": [3.9, 3.9, -22.2, -15.1, -10.2], "r²SCAN+rVV10": [4.07, 4.07, -24.0, -16.6, -11.4], "optB88-vdW": [3.78, 3.78, -20.9, -14.0, -9.2], "RPBE": [2.41, 2.41, -6.3, -2.0, 1.0], "log10_prefactor": 19.2}], "Al(CH3)3*": [{"step": "Al(CH3)3* → Al(CH3)2* + CH3*", "note": "Its top is the highest of several saddles.", "rev-vdW-DF2": [-0.59, 0.06, 11.9, 12.0, 12.0], "r²SCAN+rVV10": [-0.49, 0.08, 11.6, 11.8, 11.8], "optB88-vdW": [-0.59, 0.08, 11.6, 11.7, 11.8], "RPBE": [-0.69, 0.09, 11.5, 11.7, 11.8], "bonds_at_the_saddle": "Al–C 2.30 Å", "log10_prefactor": 12.5}, {"step": "Al(CH3)3* → Al(CH3)3(g)", "rev-vdW-DF2": [1.33, 1.33, 5.2, 7.5, 9.0], "r²SCAN+rVV10": [1.7, 1.7, 1.2, 4.2, 6.3], "optB88-vdW": [1.21, 1.21, 6.4, 8.5, 9.9], "RPBE": [13.0, 13.1, 13.1], "log10_prefactor": 19.1}], "H2*": [{"step": "H2* → H2(g)", "rev-vdW-DF2": [0.04, 0.04, 11.6, 11.5, 11.4], "r²SCAN+rVV10": [0.04, 0.04, 11.7, 11.6, 11.5], "optB88-vdW": [0.05, 0.05, 11.5, 11.4, 11.3], "RPBE": [0.0, 0.0, 12.1, 11.9, 11.8], "log10_prefactor": 11.9}, {"step": "H2* → 2 H*", "rev-vdW-DF2": [-1.43, 0.07, 10.5, 10.5, 10.6], "r²SCAN+rVV10": [-1.67, 0.01, 11.1, 11.1, 11.1], "optB88-vdW": [-1.3, 0.08, 10.3, 10.4, 10.5], "RPBE": [-1.2, 0.15, 9.6, 9.8, 10.0], "bonds_at_the_saddle": "H–H 0.76 Å", "log10_prefactor": 11.1}], "CO*": [{"step": "CO* → CO(g)", "values": "as above"}, {"step": "CO* → C* + O*", "rev-vdW-DF2": [0.25, 1.95, -8.1, -4.6, -2.2], "r²SCAN+rVV10": [0.12, 2.02, -9.0, -5.3, -2.8], "optB88-vdW": [0.19, 1.94, -8.1, -4.6, -2.2], "RPBE": [0.82, 2.34, -12.3, -8.1, -5.1], "bonds_at_the_saddle": "C–O 1.75 Å", "log10_prefactor": 12.5}], "CH3*": [{"step": "CH3* → CH2* + H*", "rev-vdW-DF2": [-0.11, 0.39, 9.9, 10.5, 10.9], "r²SCAN+rVV10": [-0.19, 0.43, 9.5, 10.2, 10.6], "optB88-vdW": [-0.01, 0.43, 9.4, 10.1, 10.6], "RPBE": [-0.02, 0.44, 9.4, 10.1, 10.5], "bonds_at_the_saddle": "C–H 1.72 Å", "log10_prefactor": 13.9}, {"step": "CH3* → CH3(g)", "rev-vdW-DF2": [2.3, 2.3, -7.2, -3.0, -0.2], "r²SCAN+rVV10": [2.32, 2.32, -7.3, -3.2, -0.3], "optB88-vdW": [2.18, 2.18, -5.8, -1.9, 0.8], "RPBE": [1.69, 1.69, -0.7, 2.3, 4.4], "log10_prefactor": 17.2}]}, "the_precursor_alone": {"about": "One dose and purge of the precursor on the clean face at 400 °C, in rev-vdW-DF2's simulation.", "gases_given_off_less_taken_up_per_nm2": {"CO(g)": 620000, "Co(CO)4(g)": -160000, "Co2(CO)8(g)": -81}, "left_on_each_nm2": {"CO*": 2.1, "Co*": 0.31, "C*": 0.08, "O*": 0.08}, "one_of_its_routes": "Co(CO)4(g) → Co(s) + 4 CO(g)", "steps": [{"step": "Co(CO)4(g) → Co(CO)4*", "rev-vdW-DF2": [-3.9, 0.0, 2.8, 3.7, 3.7], "r²SCAN+rVV10": [-4.07, 0.0, 3.7, 3.7, 3.7], "optB88-vdW": [-3.78, 0.0, 3.1, 3.7, 3.7], "RPBE": [-2.41, 0.0, 3.8, 3.7, 3.7]}, {"step": "Co(CO)4* → Co(CO)3* + CO*, with no saddle by assumption", "values": "as above"}, {"step": "Co(CO)3* → Co(CO)2* + CO*", "values": "as above"}, {"step": "Co(CO)2* → Co(CO)* + CO*", "values": "as above"}, {"step": "Co(CO)* → Co* + CO*", "values": "as above"}, {"step": "CO* → CO(g)", "times": "4", "values": "as above"}, {"step": "Co* → Co(s)", "values": "as above"}]}, "by_thermodynamics": {"about": "Each reactant's most favourable overall reaction by itself or with the film, whatever its rate, among the calculated solids and this network's gases, by rev-vdW-DF2's free energy at 300 °C.", "Co2(CO)8": {"reaction": "8/3 CoAl(s) + Co(CO)4(g) → 4/3 Al2O3(s) + 11/3 Co(s) + 4 C(s)", "electronic energy, and free energy at 200, 300 and 400 °C with each gas at 1 bar, in eV": {"rev-vdW-DF2": [-13.16, -11.29, -10.92, -10.54], "r²SCAN+rVV10": [-14.86, -12.98, -12.61, -12.24], "optB88-vdW": [-13.79, -11.92, -11.55, -11.17], "RPBE": [-9.56, -7.69, -7.32, -6.94]}, "agreement": "The functionals agree on the sign at 300 °C, where they differ by up to 5.29 eV, or 50% of its mean size."}, "Al(CH3)3": {"reaction": "Al(CH3)3(g) → 1/4 Al4C3(s) + 9/4 CH4(g)", "electronic energy, and free energy at 200, 300 and 400 °C with each gas at 1 bar, in eV": {"rev-vdW-DF2": [-1.58, -1.92, -1.98, -2.05], "r²SCAN+rVV10": [-1.71, -2.04, -2.11, -2.17], "optB88-vdW": [-1.54, -1.87, -1.94, -2.01], "RPBE": [-1.28, -1.62, -1.69, -1.75]}, "agreement": "The functionals agree on the sign at 300 °C, where they differ by up to 0.42 eV, or 22% of its mean size."}, "H2": "none"}, "decomposition_in_the_gas": {"method": "Single points in Gaussian bases in our DFT code, on PBE0-D3(BJ) structures, for the single steps that a search with the learned potential OrbMol-v2 found likeliest. Saddles have transition-state theory's rates, and bonds that break without one a ceiling, from rejoining at every collision. The rates are for 10 Pa of the vapour in 100 Pa of N2, and are forward ones alone, so less is lost where the products rejoin. Surfaces, chains and routes of several steps aren't counted, and can be far faster. Against 5 measured rates of silanes' and aluminium alkyls' eliminations at high pressure, the rates were off by a mean factor of 18.1 in ωB97M-V, 19.8 in PBE0-D3(BJ) and 86.0 in r²SCAN-D4. As free-energy barriers, in ωB97M-V, 8 differences between them of over 0.2 eV (0.68 on average) were 29% off, and 100% had the right sign. So ωB97M-V missed our pass mark (tenfold, with differences under 50% off and 85% right in sign). No transition metal's rate was checked, nor the slowing at low pressure. These rates aren't in the simulation.", "Co2(CO)8": {"fastest_at_400_°C": "Co(CO)4 → Co(CO)3 + CO", "doubts": ["Some of these results are doubtful; see the notes after them."], "log10 of a ceiling on the calculated channels' forward rate per second at 200, 300 and 400 °C": {"ωB97M-V": [3.9, 5.0, 5.7], "PBE0-D3(BJ)": [2.6, 4.2, 5.1], "r²SCAN-D4": [4.0, 2.8, 4.0], "ωB97M(2)": [-4.2, -0.1, 2.8], "CCSD(T)": [4.8, 3.4, 4.5]}, "note": "The rate also counts the bridged molecule's own channels, which fade as it splits, so it can fall with temperature.", "notes_on_the_results": {"doubts": ["ωB97M-V's energy of Co(CO)4 → Co(CO)3 + CO is 36 kJ/mol below CCSD(T)'s 147 (both electronic), so the main value is unsure.", "The energy of Co(CO)4 → Co(CO)3 + CO by ωB97M(2) lies 40 kJ/mol outside the other functionals' 111 to 160 (all electronic). Either side may be wrong."]}}, "Al(CH3)3": {"fastest_at_400_°C": "Al(CH3)3 → Al(CH3)2 + CH3", "log10 of a ceiling on the calculated channels' forward rate per second at 200, 300 and 400 °C": {"ωB97M-V": [-21.6, -14.8, -9.9], "PBE0-D3(BJ)": [-18.9, -12.6, -8.1], "r²SCAN-D4": [-17.6, -11.4, -7.1], "ωB97M(2)": [-21.1, -14.3, -9.6], "CCSD(T)": [-20.3, -13.7, -9.0]}}, "H2": {"fastest_at_400_°C": "H2 → 2 H", "log10 of a ceiling on the calculated channels' forward rate per second at 200, 300 and 400 °C": {"ωB97M-V": [-39.8, -31.6, -25.8], "PBE0-D3(BJ)": [-38.0, -30.1, -24.5], "r²SCAN-D4": [-39.4, -31.3, -25.6], "ωB97M(2)": [-39.8, -31.6, -25.8], "CCSD(T)": [-40.2, -31.9, -26.1]}}}}, "simulated_growth": {"about": "Simulated every 25 °C. Growth is the metal's atoms a nm² in the last cycle, and counts from 0.15. It's unlimited, as in chemical vapour deposition, if it's over 30 or if a dose of the precursor by itself still deposits over a quarter as much after 200 to 1,900 s of it, on the shared steps, which lack any traps or routes that this cycle's add. That deposit may then still be changing, by tenfold or more. What one reactant deposits otherwise is named at about that share, and etching is a net loss of the metal. Such rates assume an endless supply of gas. Self-limited growth needn't be saturated, since the cycle may clear the residues that stop a reactant by itself. A window is where growth is self-limited, the metal's share of the deposit is within 9 at.% of the film's, the precursor doesn't go on depositing with its residues, and no foreign solid is named. One is named only if it's favoured at the end of every dose (in unlimited growth, of the precursor's), among the elements and the incomplete set of compounds, nearly all binary, that were calculated. The face also has to hold over one atom a nm² of each of its foreign elements, even if only in whole ligands, so a solid may be favoured within a window too. Of several, the one that gains most for each of its atoms is named, though another may be more stable. All four functionals put every checked deposition from a halide, a carbonyl or RuO4 too far uphill, by about half of its enthalpy's mean size, so a lack of growth, or etching, may be false even where they agree.", "doubt": "Any metal from the precursor by itself grows at this compound face's rates, though it would soon cover the face, so such growth may be false. The precursor's carbon has no sink in the model's main runs, so any that stays shuts the face, and limits the growth by assumption. A lack of deposition by the precursor alone, or a window's upper end, is therefore no sign that it's stable. In the other limit, if its carbon can also become graphite with no barrier, which may be too easy, the precursor alone first goes on depositing at 75 °C in rev-vdW-DF2. Only bare C atoms and chains become graphite, so any other fragments can jam the face, and delay that by over 100 K.", "rev-vdW-DF2": {"outcomes": {"50 to 450 °C": "unlimited growth, off the film's composition, with solid C favoured", "475 to 650 °C": "unlimited growth, with solid C favoured"}, "°C": [100, 150, 200, 250, 300, 350, 400], "Co in a cycle": [6.6, 5800, 56000, 170000, 160000, 160000], "Al in a cycle": [0, 0.16, 5.3, 42, 400, 2800, 16000], "Co from the precursor alone, with no sink for its carbon": [6.6, 5900, 63000, 170000, 160000, 160000], "Co from the precursor alone, if its residues can form solids, and its carbon graphite, with no barrier": [6.6, 5900, 63000, 170000, 160000, 160000], "atoms from Al(CH3)3 alone, in one dose after a long exposure of the clean face": [0, 0, 0.02, 0.31, 2.7, 16, 60], "C left in broken ligands by its first dose": [0, 0, 0, 0, 0, 0, 0.08]}, "r²SCAN+rVV10": {"°C": [100, 150, 200, 250, 300, 350, 400], "Co in a cycle": [160000], "Al in a cycle": [0, 0, 6.4, 64, 490, 3100], "Co from the precursor alone, with no sink for its carbon": [160000], "Co from the precursor alone, if its residues can form solids, and its carbon graphite, with no barrier": [160000], "atoms from Al(CH3)3 alone, in one dose after a long exposure of the clean face": [0, 0, 0, 0.026, 0.44, 4.0, 27], "C left in broken ligands by its first dose": [0, 0, 0, 0, 0, 0, 0], "at_75_°C_where_the_cycles_give_no_growth": {"left_on_each_nm2": {"H*": 8.9, "AlH2(CH3)*": 7.2, "C2H2*": 4.9, "CO*": 2.6}, "most_limiting_step": "CO* → CO(g), in the dose and purge of Co2(CO)8. Its barrier on the bare face is 2.53 eV. Made ten times faster both ways, it raises the growth a few cycles later from 0.02 to 0.11, the most of 9 tried that pile up no residue. Over the last 20 of 200 more cycles the mean growth is 0.12 with that haste, and 0.021 without."}}, "optB88-vdW": {"outcomes": {"50 to 500 °C": "unlimited growth, off the film's composition, with solid C favoured", "525 to 650 °C": "unlimited growth, with solid C favoured"}, "°C": [100, 150, 200, 250, 300, 350, 400], "Co in a cycle": [16, 680, 12000, 98000, 170000, 160000, 160000], "Al in a cycle": [0, 0.02, 4.7, 13, 87, 670, 4200], "Co from the precursor alone, with no sink for its carbon": [16, 680, 13000, 110000, 170000, 160000, 160000], "Co from the precursor alone, if its residues can form solids, and its carbon graphite, with no barrier": [16, 680, 13000, 110000, 170000, 160000, 160000], "atoms from Al(CH3)3 alone, in one dose after a long exposure of the clean face": [0, 0, 0.024, 0.049, 0.45, 2.7, 11], "C left in broken ligands by its first dose": [0, 0, 0, 0, 0, 0.0071, 0.052]}, "RPBE": {"outcomes": {"50 to 625 °C": "unlimited growth, off the film's composition, with solid C favoured", "650 °C": "unlimited growth, off the film's composition"}, "°C": [100, 150, 200, 250, 300, 350, 400], "Co in a cycle": [1600, 22000, 140000, 180000, 170000, 160000, 160000], "Al in a cycle": [0, 0, 0.058, 0.65, 2.9, 8.4, 22], "Co from the precursor alone, with no sink for its carbon": [1600, 22000, 140000, 180000, 170000, 160000, 160000], "Co from the precursor alone, if its residues can form solids, and its carbon graphite, with no barrier": [1600, 22000, 140000, 180000, 170000, 160000, 160000], "atoms from Al(CH3)3 alone, in one dose after a long exposure of the clean face": [0, 0, 0, 0, 0.23, 2.4, 8.9], "C left in broken ligands by its first dose": [0, 0, 0, 0, 0, 0, 0]}, "rev-vdW-DF2, if every adsorbate crowds every other": {"50 °C": "unlimited growth, off the film's composition, with solid Al2O3 favoured", "75 to 650 °C": "unlimited growth, off the film's composition, with solid C favoured"}}, "one_simulated_cycle": {"about": "Cycle 100 of rev-vdW-DF2's simulation at 50 °C, on each nm². Only the largest amounts are given.", "doses": [{"dose": "Co2(CO)8", "gases_given_off_less_taken_up": {"CO(g)": 0.61, "H2(g)": 0.3, "Co2(CO)8(g)": -0.083}, "left_after_its_purge": {"H*": 8.8, "CO*": 7.4, "AlH2(CH3)*": 4.8, "AlH(CH3)*": 1.7, "C2H2*": 0.93, "Al(CH3)*": 0.33}, "change_in_solids": {"Co(s)": 0.075}}, {"dose": "Al(CH3)3", "gases_given_off_less_taken_up": {"H2(g)": 0.36, "CO(g)": 0.044}, "left_after_its_purge": {"H*": 8.8, "CO*": 7.6, "AlH2(CH3)*": 4.3, "AlH(CH3)*": 2.0, "C2H2*": 0.93, "Al(CH3)*": 0.52}, "change_in_solids": {"Co(s)": 0.092}}, {"dose": "H2", "gases_given_off_less_taken_up": {"H2(g)": -0.67, "CO(g)": 0.0068}, "left_after_its_purge": {"H*": 8.8, "CO*": 7.6, "AlH2(CH3)*": 5.3, "AlH(CH3)*": 1.4, "C2H2*": 0.93, "Al(CH3)*": 0.19}, "change_in_solids": {}}]}, "simulated_window_up_to_400_°C": {"rev-vdW-DF2": "none", "r²SCAN+rVV10": "none", "optB88-vdW": "none", "RPBE": "none", "agreement": "No functional has one.", "rev-vdW-DF2, if every adsorbate crowds every other": "none"}}